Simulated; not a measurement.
{"formula": "Ti5Te", "space_group": "Cmmm", "property": "electric field gradients and quadrupole couplings", "method": {"name": "r²SCAN", "program": "dft", "known_error": "In our tests on 74 crystals, none a known magnet or with a U, 83 quadrupole couplings lay typically 10% from the measured ones, but small ones can be far off, and in four salts with nearly degenerate d orbitals Fe's Mössbauer splittings were mostly 1.6 to 3 times too large."}, "notes": ["The gradients are for atoms at rest. Vzz is the tensor's principal value of largest size. A coupling is the size of eQVzz/h, for the isotope's tabulated quadrupole moment Q (Stone, IAEA, INDC(NDS)-0833, 2021). A site's number counts its element's sites in the structure's order.", "Spin–orbit coupling is left out, which can move the gradients at and beside Te. In our tests it moved some heavy elements' by next to nothing, and Bi's in Bi₂Se₃ by over half.", "The gradients are those of the magnetic state, whose order, uneven filling of the orbitals or slight distortion can give a site a gradient or an asymmetry that the structure's symmetry forbids. Where it makes a site's atoms differ, the largest is given. An NQR line leaves out the hyperfine field of that order, which would split it.", "The remaining notes are on the crystal's structure and ground state.", "r²SCAN can give a metal moments that are too large, or that the real one lacks, and can choose the wrong order."], "caution": "Some of these results are doubtful; see the notes after them.", "values": {"sites": {"Ti1": {"Vzz_1e21_V_per_m2": -8.47, "asymmetry": 0.03, "Vzz_axis": "along b", "isotope": "49Ti", "quadrupole_coupling_size_MHz": 50.6, "highest_NQR_line_MHz": 10.8}, "Ti2": {"Vzz_1e21_V_per_m2": -3.43, "asymmetry": 0.47, "Vzz_axis": "along a", "isotope": "49Ti", "quadrupole_coupling_size_MHz": 20.5, "highest_NQR_line_MHz": 4.29}, "Ti3": {"Vzz_1e21_V_per_m2": 2.73, "asymmetry": 0.98, "isotope": "49Ti", "quadrupole_coupling_size_MHz": 16.3, "highest_NQR_line_MHz": 3.13}, "Te": {"Vzz_1e21_V_per_m2": 7.76, "asymmetry": 0.32}}}, "structure": {"cell": {"a": 4.103, "b": 13.102, "c": 3.983}, "sites": [["Ti", "2a", 0, 0, 0], ["Ti", "4i", 0, 0.3268, 0], ["Ti", "4j", 0, 0.1728, 0.5], ["Te", "2c", 0.5, 0, 0.5]], "relaxed_in": "r²SCAN", "starting_structure": "a calculated one from the Alexandria database"}, "ground_state": {"method": "r²SCAN", "program": "dft", "energy_above_hull_meV_per_atom": 75, "magnetic_order": "antiferromagnetic"}, "notes_on_the_results": {"notes": ["At Te, a coarser mesh of k-points may change the gradient by up to a quarter, or by 0.04 × 10²¹ V/m² where it is small.", "Where the asymmetry is near 1, Vzz's sign and axis say little."]}, "run_times": {"this_property": ["r²SCAN single point with electric field gradients, 2 runs (12 atoms, spin-polarised): 63 s (384 k-points) and 1.7 min (847 k-points) on 16 vCPUs (AMD EPYC)."]}}